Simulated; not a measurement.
{"formula": "TlGeI3", "space_group": "Pnma", "property": "refractive index and optical absorption", "method": {"name": "r²SCAN+rVV10 by independent particles, moved to HSE06's gap, without excitons, local fields, phonons or spin–orbit coupling", "program": "dft", "known_error": "In our tests on 54 crystals with direct gaps over 1.2 eV, it missed the refractive index measured below the gap by 3% on average, while Abbe numbers were about a quarter too high, and absorption near the edge was often only half the measured."}, "notes": ["If p, d or f levels of Tl and I form a band edge, spin–orbit coupling mixes them, which can shrink the spread between polarisations.", "The onsets share the error of HSE06's gap. In our tests on 56 compounds of Tl, Pb or Bi, HSE06 without spin–orbit coupling missed the measured gap by 0.5 eV on average, and was usually too wide.", "If this is a halide perovskite, its gap with the coupling is far too narrow: in our tests by 0.5 eV with germanium, and in static cubic cells by 1.1 to 2.1 with tin and 1.5 with lead.", "Coordinates of k are in the reciprocal axes of the conventional cell.", "The remaining notes are on the crystal's structure and ground state.", "Without spin–orbit coupling, the gap in r²SCAN+rVV10 of a halide of Tl or Pb is typically about 10% too narrow.", "With spin–orbit coupling a gap in r²SCAN+rVV10 is usually too narrow, so it needn't be nearer the real one than the gap without."], "caution": "Some of these results are doubtful; see the notes after them.", "structure": {"cell": {"a": 10.13, "b": 4.364, "c": 16.224}, "sites": [["Tl", "4c", 0.0629, 0.25, 0.172], ["Ge", "4c", 0.3375, 0.25, 0.9406], ["I", "4c", 0.2083, 0.25, 0.7853], ["I", "4c", 0.3364, 0.25, 0.5082], ["I", "4c", 0.4788, 0.25, 0.114]], "relaxed_in": "r²SCAN+rVV10", "starting_structure": "a calculated one from the Materials Project"}, "values": {"refractive_index_at_long_wavelengths": 2.71, "electronic_permittivity": 7.37, "refractive_index_at_589_nm": 3.02, "refractive_index_at_589_nm_by_polarisation": {"along a": 2.98, "along b": 3.07, "along c": 3.01}, "birefringence_at_long_wavelengths": 0.06, "birefringence_at_589_nm": 0.084, "abbe_number": null, "onset_of_direct_absorption_at_1_per_μm_eV": 2.66, "onset_above_band_gap_eV": 0.18, "onset_of_direct_absorption_at_10_per_μm_eV": 3.05, "direct_absorption_at_589_nm_per_μm": 0, "efficiency_of_an_ideal_solar_cell_0.5_μm_thick_by_direct_absorption_percent": 9.0}, "ground_state": {"method": "r²SCAN+rVV10", "program": "dft", "energy_above_hull_meV_per_atom": 0, "magnetic_order": "none"}, "notes_on_the_results": {"notes": ["Every transition is moved up by 0.40 eV, which makes the least direct gap 2.56 eV, as in HSE06. The band gap in HSE06 is 2.48 eV, and without phonons nothing is absorbed between the two.", "The transition across r²SCAN+rVV10's least direct gap, at a point near k = (0.42, 0, 0), is allowed: its Kane energy 2|p|²/m is 1.24 eV, as a mean over polarisations (2.7 along a, 0.00 along b and 0.98 along c). That is summed over the 2 transitions within about 0.03 eV of the lowest.", "Some polarisation reaches 1 per μm at 2.60 eV, and at 2.87 eV all of them do, a spread of 0.27 eV. By axis, it is first reached at 2.60 eV along a, 2.87 eV along b and 2.71 eV along c.", "Up to 10 eV, the mean ε₂, smoothed by 0.1 eV, has peaks of 17 at 4.5 eV and 4.0 at 9.3 eV.", "The mean index rises by 0.3340 from 656 to 486 nm, for an Abbe number of 6.0, which doesn't count, since the crystal absorbs at or near those wavelengths.", "Sunlight (AM1.5G) offers 6.5 mA/cm² above the band gap of 2.48 eV, of which a film 500 nm thick on a mirror, with no reflection at its front, absorbs 4.5 by direct transitions. With only the radiative loss of a perfect absorber with that gap, a film's efficiency would be 9.0%.", "Spin–orbit coupling, which is left out, narrows the least direct gap by 0.18 eV, and may move the onsets by as much.", "The remaining notes are on the crystal's structure and ground state.", "Only estimates put some other structures of this formula higher, so one may still be lower. They rest partly on a stored DFT result in the DFT code's r²SCAN, shifted by a fit to the scale of the DFT code's r²SCAN+rVV10, and partly on a structure that a learned potential relaxed, and DFT didn't.", "The ground state's band edges weren't searched for again with spin–orbit coupling, so its gap with that may be too wide."]}, "run_times": {"this_property": ["HSE06 single point with band energies (20 atoms, 20 k-points, bands at 10 k-points): 52 s on 32 vCPUs (AMD EPYC).", "r²SCAN+rVV10 single point with independent-particle optics (20 atoms, 30 k-points, 278 bands, k·p interpolation between the k-points): 3.4 min on 4 vCPUs (AMD EPYC).", "r²SCAN+rVV10 single point with independent-particle optics (20 atoms, 30 k-points, 1 k-point for the optics, 41 empty bands): 1.8 min on 4 vCPUs (AMD EPYC).", "Together these used 48 vCPU-minutes."]}}